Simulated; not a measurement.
{"formula": "LiZn(CO3)(OH)", "space_group": "Pmn2_1", "property": "point defect", "of": {"defect": "Zn on Li's site"}, "method": {"name": "HSE06 supercell at one k-point, with the atoms held where r²SCAN left them after a search in PBEsol, and corrected for its size", "program": "VASP 6.6.1, with our DFT code for the band gap and the permittivities, and pydefect 0.10.1 for the correction"}, "notes": ["Charges from +1 to −1 were calculated, in a supercell of 96 atoms whose images lie 10.6 Å apart. There, at one mean-value k-point, away from Γ, VASP relaxed twelve defect structures with PBEsol, and then, with r²SCAN, the best at each charge that the defect held. A relaxation stops, often at its first step in the second functional, once it is predicted to gain under 4 meV more in the first or 8 meV in the second, and that gain is counted. One that runs out of steps may have up to 50 meV left. The size correction (after Kumagai and Oba) uses a static permittivity of 4.6 to 7.7 by axis.", "Only the nearest neighbours are listed, so longer bonds may be left out.", "The remaining notes are on the crystal's structure and ground state.", "The gap in r²SCAN is typically 20 to 30% too narrow, by our tests."], "caution": "Some of these results are doubtful; see the notes after them.", "structure": {"cell": {"a": 3.305, "b": 5.292, "c": 9.531}, "sites": [["Li", "2a", 0, 0.1668, 0], ["Zn", "2a", 0, 0.4295, 0.338], ["H", "2a", 0, 0.6283, 0.029], ["C", "2a", 0, 0.9413, 0.2715], ["O", "2a", 0, 0.1485, 0.1996], ["O", "2a", 0, 0.5258, 0.9436], ["O", "2a", 0, 0.728, 0.2079], ["O", "2a", 0, 0.9549, 0.4061]], "relaxed_in": "r²SCAN", "starting_structure": "a calculated one from the Open Quantum Materials Database"}, "values": {"host_band_gap_eV": 5.92, "stable_charges": [1, -1], "transition_levels": [{"charges": "+1/-1", "above_valence_band_eV": 4.89, "below_conduction_band_eV": 1.03}]}, "ground_state": {"method": "r²SCAN", "program": "our DFT code", "energy_above_hull_meV_per_atom": 0, "magnetic_order": "none"}, "notes_on_the_results": {"notes": ["VASP then ran HSE06 on three of the defect's structures and on the perfect cell, with the atoms held. Those are the states that were stable in r²SCAN or might become so, and the hybrid hasn't tested any other charge. The valence-band top is the perfect cell's highest level, moved by r²SCAN's step from its k-point to the true top, and the gap of 5.9 eV is HSE06's by our DFT code.", "As the Fermi level rises through the gap, the defect's charge goes from +1 to −1. (+1/−1) lies 4.89 eV above the valence-band top and 1.03 eV below the conduction-band bottom. It takes more than one electron at once (negative U), and there the charge 0 lies 0.44 eV higher.", "Counting from the valence-band top, the study from r²SCAN's energies, in the same gap, has (+1/−1) at 4.74 eV.", "At a charge of +1, it has 4 O at 1.92 to 2.00 Å, where Li had 4 O at 1.90 to 1.99 Å. At a charge of −1, it has 3 O at 2.25 to 2.34 Å, 1 H at 2.41 Å, 1 Zn at 2.52 Å and 1 Li at 2.74 Å, where Li had 4 O at 1.90 to 1.99 Å and 1 H at 2.46 Å (of which 1 O is now 3.75 Å away), and lies 1.6 Å off the site, and one O atom has moved 0.8 Å off its site.", "HSE06 often makes so wide a gap too narrow, by a few tenths of an eV or, in the widest, by over 2 eV, so levels may lie further from one edge or both than is given, and one just inside the true gap may be missed."], "on_the_method": {"known_error": "This sort of defect wasn't checked systematically, but donors' levels deeper than 0.1 eV were 0.3 eV from measured ones on average, and anion vacancies' 0.5 eV."}}, "run_times": {"this_property": ["Our DFT code, r²SCAN single point (16 atoms, 60 k-points): 9 s on 4 vCPUs (Intel Xeon).", "Our DFT code, HSE06 single point with band energies (16 atoms, 30 k-points, bands at 3 k-points): 36 s on 16 vCPUs (AMD EPYC).", "Our DFT code, r²SCAN single point with band energies (16 atoms, 150 k-points, bands at 4 k-points): 14 s on 4 vCPUs (Intel Xeon).", "Our DFT code, r²SCAN DFPT Γ-point phonons, permittivity and Born charges with their ground state (16 atoms, 60 k-points, further k-points of its own for the field's response): 35 s on 16 vCPUs (AMD EPYC).", "pydefect, finite-size charge corrections, 13 runs: 2 to 3 s each on 4 vCPUs, summing to 31 s.", "Its runs, timed or not, include those on the perfect crystal, and the semilocal search for the defect's structures."]}}